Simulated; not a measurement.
{"formula": "Eu7Cl2F12", "space_group": "P-6", "property": "piezoelectric response", "method": {"name": "r²SCAN, from the Berry phases and stresses of strained cells, the Born charges and the vibrations at Γ, at 0 K, with those charges from Berry phases, and with the electronic permittivity in HSE06, in its magnetic order", "program": "dft", "known_error": "In our tests of r²SCAN on three crystals like wurtzite, d₃₃ was 2 to 20% from the measured one, and a soft crystal's coefficients, or those whose electrons' and atoms' parts largely cancel, can be much further off; none of those tests was on a magnet."}, "notes": ["The coefficients are the independent ones of one domain, in Voigt's notation, with x along a and y in the plane of a and b. e is for a held strain, and d for a free crystal. Both change sign in the inverted crystal.", "The remaining notes are on the crystal's structure and ground state.", "r²SCAN can make the volume of a compound of divalent Eu 5% too small.", "r²SCAN puts europium's filled 4f states too high, so the real gap may be much wider than r²SCAN's.", "r²SCAN can choose the wrong magnetic order, or give one to a crystal that really has none."], "caution": "The crystal's structure or ground state is in some doubt; see the notes after the results.", "values": {"largest_longitudinal_e_C_per_m2": 0.26, "largest_longitudinal_d_pC_per_N": 4.2, "largest_shear_d_pC_per_N": 8.4, "size_of_hydrostatic_d_pC_per_N": 0.0, "largest_longitudinal_g_mV_m_per_N": 49.1, "largest_thickness_coupling_k2_percent": 0.7, "largest_shear_thickness_coupling_k2_percent": 2.5, "largest_clamped_film_e31f_C_per_m2": 0.38, "largest_harvesting_figure_GPa": 1.7, "e_C_per_m2": {"e11": 0.22, "e22": 0.14}, "d_pC_per_N": {"d11": 3.5, "d22": 2.2}, "elastic_constants_GPa": {"C11": 119, "C12": 57.1, "C13": 48.9, "C33": 109, "C44": 32.1}}, "structure": {"cell": {"a": 9.98, "c": 3.894}, "sites": [["Eu", "1a", 0, 0, 0], ["Eu", "3j", 0.4104, 0.1119, 0], ["Eu", "3k", 0.1148, 0.7119, 0.5], ["Cl", "1c", "1/3", "2/3", 0], ["Cl", "1f", "2/3", "1/3", 0.5], ["F", "3j", 0.1192, 0.2762, 0], ["F", "3j", 0.4303, 0.3688, 0], ["F", "3k", 0.0479, 0.4353, 0.5], ["F", "3k", 0.2153, 0.1203, 0.5]], "relaxed_in": "r²SCAN", "starting_structure": "a calculated one from the Materials Project"}, "ground_state": {"method": "r²SCAN", "program": "dft", "energy_above_hull_meV_per_atom": 0, "magnetic_order": "ferromagnetic", "kind_of_order_is_decided_in_this_method": false}, "notes_on_the_results": {"notes": ["Perturbation theory here doesn't take r²SCAN with spin, so the electronic permittivity, on which k² and g rest in part, is HSE06's. In our tests HSE06's electronic permittivity was 5% below the measured one in MnO, but 20 and 51% above it in two compounds of Eu.", "The longitudinal e is largest in size along (x, y, z) = (0.65, 0.76, 0.00), at −0.26 C/m². Of that, +0.03 comes from the electrons with the atoms held, and −0.29 from the atoms' shifts.", "A plate's most nearly longitudinal thickness vibration has a coupling k² of up to 0.7%, with the plate's normal along (x, y, z) = (0.65, 0.76, 0.00). Along it, the static permittivity with the cell held is 9.4, and the stiffness against stretching is 119 GPa. A shear thickness vibration's k² is up to 2.5%, with the normal along (x, y, z) = (0.19, 0.98, 0.00). Its motion is along (x, y, z) = (0.98, −0.19, 0.00), with an e of 0.26 C/m² in size and a stiffness at zero field of 30.8 GPa. The static permittivity along that normal is 9.4.", "In a film that its substrate holds in the plane, the transverse coefficient e₃₁,f, which is the charge on its faces for a stretch in the plane, is up to 0.38 C/m² in size, with the film's normal along (x, y, z) = (0.65, 0.76, 0.00). With that normal, e₃₁,f is +0.38 C/m² for a stretch along (x, y, z) = (0.76, −0.65, 0.00), against +0.11 for one across that. Of the +0.38, −0.04 comes from the electrons with the atoms held, and +0.42 from the atoms' shifts. The harvesting figure e₃₁,f²/ε is up to 1.7 GPa, with the normal along (x, y, z) = (0.65, 0.76, 0.00), where the film's relative permittivity is 9.4.", "In size, the largest longitudinal d is 4.2 pC/N, along (x, y, z) = (0.65, 0.76, 0.00). The largest voltage coefficient g of a plate with electrodes on its faces, which is d over the free crystal's permittivity, both along its normal, is 49.1 mV m/N, along (x, y, z) = (0.65, 0.76, 0.00). The largest shear coefficient of any cut is 8.4 pC/N in size, with the field along (x, y, z) = (0.19, 0.98, 0.00), and the shear in a plane that contains the field. The crystal isn't polar, so an equal pressure on all sides gives no polarisation.", "For comparison, the crystal was relaxed again and calculated wholly in PBEsol, with a U of 8.8 eV on Eu. Its volume there is the same. Its gap on the k-mesh is then 4.14 eV. That gives a largest longitudinal e of 0.31 C/m² and d of 5.4 pC/N. That relaxation, and any run in PBEsol with phonons or Berry phases, count in this record's times, but not in its values.", "The remaining notes are on the crystal's structure and ground state.", "The magnetic order is undecided, since the lowest states are too close to rank with confidence.", "The gap depends on the order: in r²SCAN and on the same k-points, another state, with a net moment of 7.0 μB per formula unit, has a gap that is 0.14 eV wider."]}, "run_times": {"this_property": ["r²SCAN finite-difference Γ-point phonons with their ground state (21 atoms, 128 k-points, spin-polarised): 15 min on 16 vCPUs (AMD EPYC).", "r²SCAN single point with Berry-phase polarisation, 39 runs (21 atoms, spin-polarised): from 21 s to 5.4 min (both of those: 160 k-points) on 16 vCPUs, summing to 66 min.", "HSE06 single point (21 atoms, 54 k-points, spin-polarised): 3.7 min on 16 vCPUs (Intel Xeon).", "HSE06 DFPT permittivity and Born charges with their ground state (21 atoms, 54 k-points, further k-points of its own for the field's response, spin-polarised): 23 min on 32 vCPUs (Intel Xeon).", "PBEsol+U single point (21 atoms, 54 k-points, spin-polarised): 33 s on 4 vCPUs (AMD EPYC).", "PBEsol+U single point (21 atoms, 160 k-points, spin-polarised): 17 s on 16 vCPUs (AMD EPYC).", "PBEsol+U relaxation (21 atoms, 54 k-points, spin-polarised, 4 steps): 19 s on 16 vCPUs (AMD EPYC).", "PBEsol+U single point with band energies, 2 runs (21 atoms, 160 k-points, spin-polarised): 32 s (bands at 24 k-points) and 52 s (bands at 62 k-points) on 16 vCPUs (AMD EPYC).", "PBEsol+U DFPT Γ-point phonons, permittivity and Born charges with their ground state (21 atoms, 54 k-points, further k-points of its own for the field's response, spin-polarised): 2.2 min on 16 vCPUs (AMD EPYC).", "PBEsol+U single point with Berry-phase polarisation, 3 runs (21 atoms, 63 k-points, spin-polarised): 61 to 62 s each on 4 vCPUs (Intel Xeon), summing to 3.1 min.", "PBEsol+U single point with Berry-phase polarisation, 2 runs (21 atoms, 63 k-points, spin-polarised): 20 to 37 s each on 16 vCPUs.", "Together these used 37 vCPU-hours."]}}